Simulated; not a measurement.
{"material": "amorphous SiO₂/largely crystalline HfO₂ with an oxide layer of 50% Al and 50% Dy, at 3.6×10¹⁴ cations/cm²", "family": "thinner and thicker dipole layers between amorphous silica and largely crystalline hafnia", "design": {"dopant": "Al", "codopant": "Dy", "share": 50, "cations": 4}, "added_cations_1e14_per_cm2": {"Al": 1.81, "Dy": 1.81}, "method": "Learned potentials made this structure. NEP89 quenched the two films, and PET-MAD relaxed them, and then, with every mass set to 25 u, melted the middle of the stack at 5000 K, held it at 3200 K for 4.5 ps, cooled it to 1400 K in 9 ps and then to 100 K, and relaxed it. r²SCAN in our DFT code at 500 eV (PAW, Γ point, dipole correction) then relaxed it for up to 12 steps, towards 0.12 eV/Å. Atoms tagged 0 stayed where the potentials put them, and those tagged 2 moved as one body. The undoped stacks' and crystalline oxides' values were calculated beforehand in our DFT code, with the same PAW files. A threshold shift is the vacuum step of a blank, which is the same stack with a layer of HfO₂, less this stack's. The learned potential is poor for open 4f shells, so it melted Y in place of Dy, and only the DFT relaxation tells the two apart. There Dy is trivalent, with its 4f electrons held in the core, so their levels are left out of the gap. The blank's layer has as many cations as this one. What HSE06 adds to the blank is taken from a blank with eight. No cell was tested for whether bonds still join the silica to the hafnia.", "check_against_measurements": "At this dose the method failed its check. With La, Al and Y, mean shifts from the blank were 0.165 V off, where predicting no shift gives 0.166, though the three came out in the measured order. From the stack with no layer, which wasn't the check's zero, they were 0.05 V off. The measured values were interpolated or scaled from other doses, and the other elements and quantities are unchecked at this one. Measured with Al alone, in other stacks: +40 mV for each 10¹⁴/cm² (Suarez-Segovia et al., IEEE Electron Device Letters), and +0.12 V for 0.56 nm of its oxide (Zheng et al., IEEE Transactions on Electron Devices, 2022). Measured with Dy alone, in other stacks: about −0.25 V from a 1 nm cap, of which an unknown share reached the interface (Van Elshocht et al., Journal of Vacuum Science and Technology B 27, 209, 2009).", "limits": "There is no silicon channel, gate metal or fixed charge, and the layer was put at the interface by hand. The potentials have no explicit long-range electrostatics. PET-MAD's energies favour large dipoles more than r²SCAN's do, so it probably exaggerates differences between layers. The slab's free faces can set its gap. The melt's height is fixed by an assumed volume for each oxide, which the added thickness mostly repeats.", "note": "This is one small glass. Its step scatters from glass to glass by 0.6 to 1.2 V, depending on the layer, so only the mean of many is a prediction. A state's shares are as our DFT code divides it among the atoms, and another division would give other shares.", "caution": "Some of these results are doubtful; see the notes after them.", "zero_of_the_shifts": "The blank only adds HfO₂ to HfO₂, which should shift nothing, yet its vacuum step lies 0.21 ± 0.05 V from that of the stack with no layer, for an unknown cause. So the zero of these shifts is unsure by about that much, and those from the blank were mostly more negative than the measured ones. This layer's mean shift is negative from the blank and positive from the stack with no layer, so the calculation doesn't show which way it moves a threshold.", "threshold_shift_of_all_cells_V": {"mean": -0.112, "standard_error": 0.088, "cells": 124, "mean_from_the_stack_with_no_layer": 0.103}, "r2SCAN": {"vacuum_step_hafnia_less_silica_eV": -2.569, "slab_gap_eV": 3.678, "highest_filled_state_shares": {"O": 0.95, "Si": 0.03, "Hf": 0.0, "Al": 0.0, "Dy": 0.01}, "lowest_empty_state_shares": {"O": 0.42, "Si": 0.0, "Hf": 0.58, "Al": 0.0, "Dy": 0.0}, "threshold_shift_V": 1.906, "largest_force_left_eV_per_angstrom": 0.078, "dopants": {"Al": {"effective_coordination_number": 4.73, "oxygen_bond_angstrom": 1.836, "share_of_its_oxygens_on_Si": 0.4, "share_of_its_oxygens_on_Hf": 0.7}, "Dy": {"effective_coordination_number": 3.72, "oxygen_bond_angstrom": 2.151, "share_of_its_oxygens_on_Si": 0.62, "share_of_its_oxygens_on_Hf": 0.38}}, "Si_O_Si_bridges": 41, "oxygens_on_one_Si": 15, "O_O_bonds": 0}, "structure_from_the_learned_potentials": {"cell_angstrom": [10.5, 10.5, 28.0], "elements": "O Si Si O Si Si O O O O O O O O Si Si O Si O O Si O Si O O O O O O O O O Si Si Si Si O Si O O O O O O O O O Si Si Si O O Si O Si Si Si O O Si O Si O O O O O O O O Si O O O O Hf O Hf Hf O O Hf O O Hf O O O O O O O O O Hf O O O O Hf Hf O Hf Hf Hf O O Hf O Hf O O Hf Hf Hf O Hf O Hf Hf O Hf O O O O O O O O O O O O Hf O O Hf O O Hf Hf O O Al O O O Dy O Dy O Al O", "tags": "0011110101001001111010101000011110000011100111111000010001011110000010012121122121112112222211121212122112222122222112121111111221211112222112121111111111", "positions_angstrom": [[3.792, 8.636, 7.83], [7.759, 6.128, 6.097], [9.774, 1.325, 9.685], [7.789, 10.155, 12.637], [0.018, 8.804, 9.153], [2.265, 9.502, 11.221], [2.529, 9.743, 5.901], [3.982, 5.34, 10.011], [0.84, 8.974, 7.704], [9.695, 7.386, 9.181], [9.82, 1.981, 8.232], [0.315, 0.647, 6.212], [1.093, 8.661, 10.418], [5.934, 2.507, 5.806], [5.158, 8.145, 8.571], [6.352, 0.344, 12.233], [1.796, 3.054, 12.364], [3.184, 1.168, 9.223], [1.886, 10.384, 12.502], [5.305, 6.587, 8.189], [1.085, 0.392, 13.827], [7.894, 6.068, 7.708], [7.802, 3.592, 10.465], [7.062, 10.428, 5.761], [6.467, 3.173, 9.65], [6.581, 5.103, 5.649], [7.075, 1.338, 7.959], [5.059, 8.904, 5.523], [7.426, 7.683, 5.688], [5.294, 8.362, 10.144], [3.2, 8.211, 11.655], [6.243, 0.808, 10.652], [0.567, 3.184, 13.426], [0.003, 4.905, 6.236], [1.467, 10.311, 6.986], [2.9, 5.617, 6.03], [6.392, 8.9, 7.828], [5.436, 4.038, 6.114], [2.94, 2.544, 10.014], [1.176, 3.676, 14.857], [5.442, 7.093, 12.559], [0.161, 3.307, 6.082], [8.515, 2.015, 5.91], [7.335, 3.99, 11.932], [0.152, 9.642, 14.209], [8.665, 2.178, 10.498], [1.078, 4.432, 10.32], [7.702, 4.392, 15.875], [6.092, 1.652, 9.232], [7.073, 1.446, 6.34], [10.377, 5.223, 7.835], [4.625, 1.343, 8.538], [3.629, 8.592, 6.194], [8.638, 4.856, 9.834], [6.535, 8.962, 6.19], [9.963, 1.967, 6.612], [4.356, 5.309, 8.454], [0.642, 1.645, 10.474], [9.2, 5.596, 5.515], [1.554, 2.984, 10.746], [3.142, 10.398, 10.227], [4.864, 8.289, 11.694], [9.675, 10.18, 9.496], [1.372, 5.433, 5.562], [4.016, 4.548, 5.443], [2.956, 5.472, 7.655], [5.168, 4.098, 7.729], [2.117, 0.875, 8.059], [9.902, 4.186, 13.008], [3.246, 7.139, 5.622], [9.157, 5.873, 8.688], [7.805, 8.051, 15.066], [4.306, 7.433, 22.557], [4.604, 6.152, 18.301], [0.808, 10.247, 22.512], [6.17, 10.212, 18.278], [2.025, 0.984, 15.014], [0.808, 3.627, 21.022], [4.308, 8.879, 21.035], [0.876, 4.02, 18.785], [6.06, 5.042, 20.541], [2.141, 5.653, 15.092], [7.909, 3.072, 14.746], [5.973, 8.428, 17.048], [4.307, 3.626, 21.024], [5.216, 9.684, 12.417], [0.028, 1.628, 13.552], [6.06, 10.292, 20.551], [0.807, 4.993, 22.497], [7.805, 10.247, 22.512], [7.81, 4.994, 22.497], [2.558, 5.041, 20.541], [7.833, 4.024, 18.958], [7.803, 0.901, 18.386], [2.766, 4.982, 18.455], [7.805, 2.189, 22.553], [7.203, 5.852, 16.962], [7.805, 7.434, 22.556], [5.998, 1.385, 13.445], [6.057, 6.289, 22.127], [8.044, 7.757, 17.106], [4.306, 2.187, 22.555], [0.808, 8.881, 21.038], [1.711, 2.302, 16.456], [8.708, 9.666, 14.326], [2.558, 2.512, 20.74], [9.558, 7.766, 20.746], [7.807, 8.88, 21.036], [9.556, 10.293, 20.556], [6.005, 4.661, 18.342], [6.057, 7.766, 20.744], [2.557, 10.293, 20.553], [9.557, 6.288, 22.127], [9.556, 1.046, 22.136], [2.557, 6.289, 22.127], [0.84, 6.909, 15.715], [9.598, 4.868, 18.367], [0.807, 2.189, 22.552], [9.502, 10.43, 18.361], [6.057, 1.042, 22.134], [2.338, 9.049, 16.931], [2.364, 10.393, 18.405], [0.715, 9.132, 18.92], [9.663, 9.056, 16.835], [0.523, 1.095, 17.697], [7.984, 0.451, 15.541], [5.507, 0.734, 16.774], [9.556, 2.514, 20.742], [4.311, 10.245, 22.509], [7.493, 5.355, 14.501], [4.308, 4.993, 22.498], [4.356, 3.699, 18.933], [9.716, 6.78, 17.927], [4.214, 9.342, 18.83], [3.947, 7.792, 17.302], [9.558, 5.041, 20.54], [6.056, 2.514, 20.741], [7.806, 3.628, 21.023], [2.558, 7.767, 20.745], [2.695, 4.194, 16.641], [6.503, 1.69, 15.345], [2.557, 1.044, 22.135], [7.835, 8.886, 18.823], [0.807, 7.433, 22.556], [8.222, 4.138, 13.357], [3.955, 6.752, 15.561], [3.047, 1.55, 17.646], [2.362, 5.784, 13.21], [5.957, 6.913, 14.562], [2.131, 6.798, 17.983], [2.308, 5.984, 11.12], [9.177, 4.233, 16.56], [0.737, 7.881, 17.234], [6.358, 3.589, 16.542]]}, "structure_after_r2SCAN": {"cell_angstrom": [10.5, 10.5, 28.0], "elements": "O Si Si O Si Si O O O O O O O O Si Si O Si O O Si O Si O O O O O O O O O Si Si Si Si O Si O O O O O O O O O Si Si Si O O Si O Si Si Si O O Si O Si O O O O O O O O Si O O O O Hf O Hf Hf O O Hf O O Hf O O O O O O O O O Hf O O O O Hf Hf O Hf Hf Hf O O Hf O Hf O O Hf Hf Hf O Hf O Hf Hf O Hf O O O O O O O O O O O O Hf O O Hf O O Hf Hf O O Al O O O Dy O Dy O Al O", "tags": "0011110101001001111010101000011110000011100111111000010001011110000010012121122121112112222211121212122112222122222112121111111221211112222112121111111111", "positions_angstrom": [[3.792, 8.636, 7.83], [7.759, 6.128, 6.097], [9.758, 1.297, 9.67], [7.758, 10.028, 12.537], [0.008, 8.795, 9.136], [2.284, 9.44, 11.175], [2.529, 9.743, 5.901], [3.971, 5.324, 10.008], [0.84, 8.974, 7.704], [9.693, 7.375, 9.19], [9.82, 1.981, 8.232], [0.315, 0.647, 6.212], [1.087, 8.63, 10.391], [5.934, 2.507, 5.806], [5.158, 8.145, 8.571], [6.331, 0.258, 12.172], [1.789, 2.875, 12.39], [3.194, 1.129, 9.219], [1.915, 10.31, 12.462], [5.305, 6.587, 8.189], [1.062, 0.238, 13.773], [7.894, 6.068, 7.708], [7.796, 3.575, 10.432], [7.062, 10.428, 5.761], [6.454, 3.157, 9.635], [6.581, 5.103, 5.649], [7.075, 1.338, 7.959], [5.059, 8.904, 5.523], [7.426, 7.683, 5.688], [5.322, 8.356, 10.136], [3.2, 8.138, 11.609], [6.23, 0.764, 10.618], [0.53, 3.007, 13.401], [0.003, 4.905, 6.236], [1.467, 10.311, 6.986], [2.9, 5.617, 6.03], [6.392, 8.9, 7.828], [5.436, 4.038, 6.114], [2.945, 2.474, 10.052], [1.118, 3.509, 14.838], [5.467, 7.038, 12.505], [0.161, 3.307, 6.082], [8.515, 2.015, 5.91], [7.297, 3.962, 11.893], [0.159, 9.445, 14.084], [8.65, 2.154, 10.485], [1.061, 4.326, 10.362], [7.734, 4.183, 15.8], [6.087, 1.638, 9.22], [7.073, 1.446, 6.34], [10.377, 5.223, 7.835], [4.625, 1.343, 8.538], [3.629, 8.592, 6.194], [8.637, 4.845, 9.826], [6.535, 8.962, 6.19], [9.963, 1.967, 6.612], [4.356, 5.309, 8.454], [0.628, 1.559, 10.474], [9.2, 5.596, 5.515], [1.555, 2.882, 10.774], [3.164, 10.328, 10.183], [4.857, 8.234, 11.666], [9.644, 10.152, 9.475], [1.372, 5.433, 5.562], [4.016, 4.548, 5.443], [2.956, 5.472, 7.655], [5.168, 4.098, 7.729], [2.117, 0.875, 8.059], [9.888, 4.014, 12.943], [3.246, 7.139, 5.622], [9.157, 5.873, 8.688], [7.854, 7.856, 14.936], [4.353, 7.192, 22.431], [4.647, 5.938, 18.182], [0.855, 10.006, 22.386], [6.204, 9.957, 18.136], [1.962, 0.811, 14.994], [0.855, 3.386, 20.896], [4.355, 8.638, 20.909], [0.929, 3.784, 18.63], [6.107, 4.801, 20.415], [2.154, 5.46, 14.967], [7.947, 2.879, 14.666], [6.015, 8.197, 16.886], [4.354, 3.385, 20.899], [5.17, 9.632, 12.399], [-0.022, 1.455, 13.519], [6.107, 10.051, 20.425], [0.854, 4.751, 22.372], [7.852, 10.005, 22.386], [7.857, 4.752, 22.372], [2.605, 4.8, 20.416], [7.88, 3.793, 18.849], [7.836, 0.637, 18.261], [2.83, 4.773, 18.325], [7.852, 1.948, 22.427], [7.27, 5.635, 16.899], [7.852, 7.192, 22.43], [6.007, 1.299, 13.389], [6.104, 6.047, 22.002], [8.121, 7.538, 16.962], [4.352, 1.946, 22.43], [0.855, 8.639, 20.912], [1.697, 2.146, 16.422], [8.716, 9.481, 14.177], [2.605, 2.271, 20.614], [9.605, 7.525, 20.62], [7.854, 8.638, 20.91], [9.603, 10.051, 20.43], [6.049, 4.45, 18.243], [6.104, 7.524, 20.619], [2.604, 10.052, 20.427], [9.604, 6.046, 22.002], [9.603, 0.804, 22.011], [2.604, 6.047, 22.002], [0.87, 6.708, 15.616], [9.643, 4.652, 18.257], [0.854, 1.948, 22.426], [9.544, 10.191, 18.251], [6.104, 0.8, 22.008], [2.389, 8.844, 16.797], [2.406, 10.177, 18.27], [0.764, 8.878, 18.792], [9.72, 8.837, 16.718], [0.55, 0.884, 17.661], [8.01, 0.244, 15.423], [5.524, 0.512, 16.675], [9.603, 2.272, 20.616], [4.358, 10.004, 22.383], [7.499, 5.165, 14.456], [4.355, 4.751, 22.372], [4.402, 3.478, 18.817], [9.775, 6.557, 17.825], [4.258, 9.107, 18.71], [3.982, 7.573, 17.166], [9.605, 4.8, 20.414], [6.102, 2.272, 20.615], [7.853, 3.387, 20.897], [2.605, 7.526, 20.619], [2.774, 3.997, 16.519], [6.539, 1.501, 15.276], [2.604, 0.802, 22.009], [7.876, 8.625, 18.697], [0.854, 7.192, 22.43], [8.216, 3.973, 13.292], [3.98, 6.537, 15.442], [3.069, 1.348, 17.546], [2.322, 5.642, 13.092], [5.988, 6.742, 14.476], [2.19, 6.595, 17.878], [2.244, 5.962, 11.012], [9.213, 4.008, 16.47], [0.791, 7.669, 17.133], [6.39, 3.379, 16.46]]}, "notes_on_the_results": {"known_limit": "Where our DFT code holds a lanthanide's 4f shell in the core, it uses pslibrary's PAW files with an added f projector. That projector was set by agreement with VASP, so a repeat in VASP isn't wholly independent. "}, "run_times": ["melt and quench of 2 cells with the learned potential PET-MAD, 64 runs (154 atoms): 1,965 to 4,939 s each on 4 vCPUs (AMD EPYC, Intel Xeon).", "r²SCAN relaxation in our DFT code, 126 runs (154 atoms): 100 to 594 s each on 16 vCPUs (AMD EPYC, Intel Xeon).", "HSE06 single point in our DFT code, 4 runs (154 atoms): 413 to 609 s each on 16 vCPUs (AMD EPYC)."]}